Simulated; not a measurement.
{"formula": "BaCeCuSe2S", "space_group": "Cmcm", "property": "effective masses", "method": {"name": "r²SCAN+rVV10 without spin–orbit coupling or phonons, as the bare bands' conductivity masses, averaged over each edge's carriers at 300 K", "program": "The DFT code and BoltzTraP2 26.3.1", "known_error": "We have no test on magnets or on bands as narrow as its holes', whose masses depend strongly on the functional, and whose real carriers often hop as small polarons."}, "notes": ["A carrier's mass is the harmonic mean over directions.", "The distance to the next band is the least at one k-point, among the states within 0.1 eV of the edge.", "The masses are averaged over magnetic domains.", "The moments are held in their order, which a real crystal may have lost at 300 K. Another order, even of nearly the same energy, can halve or double a heavy mass.", "Values are capped at 50 mₑ. A heavier mass is only rough, and the interpolation's noise can make it far too light.", "The remaining notes are on the crystal's structure and ground state.", "r²SCAN leaves the 4f electron of trivalent Ce at the Fermi level, which can make an insulator a metal. A partly filled 4f shell has several states in r²SCAN, and a calculation can end in one that is up to 0.1 eV per atom above the lowest.", "Beside the open 4f shell of trivalent Ce, Eu or Yb, the gap in r²SCAN+rVV10 usually opens at the 4f levels, and was 4 to 8 times too narrow in our tests on five oxides.", "r²SCAN+rVV10 can choose the wrong magnetic order, or give one to a crystal that really has none."], "caution": "Some of these results are doubtful; see the notes after them.", "values": {"electron_mass_mₑ": 0.61, "electron_masses_by_direction_mₑ": {"along a": 0.42, "along b": 0.67, "along c": 0.97}, "electron_density_of_states_mass_mₑ": 0.64, "effective_density_of_conduction_states_at_300_K_per_cm3": 1.3e+19, "distance_to_the_next_conduction_band_of_its_spin_eV": 0.42, "hole_mass_mₑ": "over 50", "hole_masses_by_direction_mₑ": {"along a": "over 50", "along c": "over 50", "along b": "over 50"}, "hole_density_of_states_mass_mₑ": 29, "effective_density_of_valence_states_at_300_K_per_cm3": 3.9e+21, "distance_to_the_next_valence_band_of_its_spin_eV": 0.0}, "structure": {"cell": {"a": 4.198, "b": 13.764, "c": 10.711}, "sites": [["Ba", "4c", 0, 0.2651, 0.25], ["Ce", "4a", 0, 0, 0], ["Cu", "4c", 0, 0.5312, 0.25], ["Se", "8f", 0, 0.3586, 0.569], ["S", "4c", 0, 0.9386, 0.25]], "relaxed_in": "r²SCAN+rVV10", "starting_structure": "a calculated one from the Open Quantum Materials Database"}, "ground_state": {"method": "r²SCAN+rVV10", "program": "dft", "energy_above_hull_meV_per_atom": 0, "magnetic_order": "antiferromagnetic"}, "notes_on_the_results": {"notes": ["Holes: 94 mₑ along a, 230 along c and 300 along b, with a harmonic mean of 160. Their density-of-states mass, with all bands and valleys, is 29.1 mₑ. At the edge's own wavevector, the next band of its spin lies 0.03 eV lower. Among the states within 0.1 eV of the edge, that vertical distance falls to zero.", "The gap of these bands, 0.27 eV, is well under HSE06's, 1.98, so their edges may be other states than the real ones, or have other shapes.", "The conduction band may be cerium's 4f, which r²SCAN misplaces.", "The magnetic cell is twice as large as the crystal's primitive cell. That folds the bands, so the next band can be the same one, brought from another wavevector."]}, "run_times": {"this_property": ["r²SCAN+rVV10 single point with band energies, 7 runs (24 atoms, 72 k-points, spin-polarised): from 3.9 min (bands at 32 k-points) to 20 min (bands at 188 k-points) on 16 vCPUs (Intel Xeon), summing to 60 min.", "BoltzTraP2, band interpolation and Boltzmann transport (24 atoms, 8 bands, 325 irreducible k-points): 12 s on 4 vCPUs (AMD EPYC).", "Together these used 16 vCPU-hours."]}}